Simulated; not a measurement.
{"formula": "Ti2SnC", "space_group": "P6_3/mmc", "property": "Mössbauer parameters", "of": {"nucleus": "119Sn"}, "method": {"name": "r²SCAN", "program": "dft", "known_error": "In our tests its isomer shifts missed 27 measured ones by 0.12 mm/s on average, and its splittings were typically a quarter off, and too large for tin(II)."}, "notes": ["The parameters are for atoms at rest. The splitting has the sign of eQVzz, for the excited nucleus's tabulated quadrupole moment Q of −132 mb (Stone, IAEA, INDC(NDS)-0833, 2021).", "The isomer shift is against CaSnO₃ or SnO₂, from the density at the nucleus by a straight line that is fitted to measured shifts. How well it ranks similar crystals hasn't been tested.", "Spin–orbit coupling is left out, which can move the gradients at and beside Sn. In our tests it moved some heavy elements' by next to nothing, and Bi's in Bi₂Se₃ by over half."], "structure": {"cell": {"a": 3.164, "c": 13.738}, "sites": [["Ti", "4f", "1/3", "2/3", 0.5809], ["Sn", "2c", "1/3", "2/3", 0.25], ["C", "2a", 0, 0, 0]], "relaxed_in": "r²SCAN", "starting_structure": "a calculated one from the Materials Project"}, "values": {"sites": {"Sn": {"isomer_shift_mm_per_s": 2.04, "quadrupole_splitting_mm_per_s": 2.44, "Vzz_1e21_V_per_m2": -29.5, "asymmetry": 0, "Vzz_axis": "along c"}}}, "ground_state": {"method": "r²SCAN", "program": "dft", "energy_above_hull_meV_per_atom": 0, "magnetic_order": "none"}, "notes_on_the_results": {"notes": ["By Löwdin's projections, Sn's valence shell holds 1.46 s and 2.93 p electrons, of which the p orbital along the axis of Vzz holds 1.26 electrons, and the two across it 0.84 each on average. These counts move charge from anions to cations, so they compare only between sites with like neighbours, and to about 0.03 electron. They can explain a change of tens of percent in a gradient, but no smaller one. In a few test crystals an s electron was worth about +3.6 mm/s of shift, and a p electron −0.4."]}, "run_times": {"this_property": ["r²SCAN single point with electric field gradients (8 atoms, 4,056 k-points): 6 s on 16 vCPUs (AMD EPYC).", "r²SCAN single point with electric field gradients (8 atoms, 2,000 k-points): 11 s on 4 vCPUs (AMD EPYC).", "r²SCAN single point (8 atoms, 1,024 k-points): 9 s on 4 vCPUs (AMD EPYC).", "Together these used 2.9 vCPU-minutes."]}}